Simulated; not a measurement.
{"formula": "Fe4Ni5", "space_group": "Immm", "property": "magnetic moments under pressure", "method": {"name": "r²SCAN, from cells of slightly less and more volume with the shape and atoms relaxed, at 0 K", "program": "dft", "known_error": "In our tests of r²SCAN on three strongly magnetic metals, the net moment's fall with pressure was within 12% of the measured one in two of them, but three times too small in YFe₂, and in 29 crystals whose d ln m/d ln V was 1 or more, another meta-GGA found no magnetic order in half, and typically differed by a factor of two in the rest."}, "notes": ["The remaining notes are on the crystal's structure and ground state.", "r²SCAN puts the magnetic metals Cr, Fe and Co too low in energy beside many of their compounds, so one that has been made can seem unstable, most of all where that element is among its competing phases.", "r²SCAN can give a metal moments that are too large, or that the real one lacks, and can choose the wrong order."], "caution": "Some of these results are doubtful; see the notes after them.", "values": {"log_moment_slope_with_log_volume": 0.39, "hydrostatic_bulk_modulus_GPa": 198}, "structure": {"cell": {"a": 2.599, "b": 8.678, "c": 8.961}, "sites": [["Fe", "8l", 0, 0.3461, 0.318], ["Ni", "2a", 0, 0, 0], ["Ni", "4g", 0, 0.3004, 0], ["Ni", "4i", 0, 0, 0.3625]], "relaxed_in": "r²SCAN", "starting_structure": "a calculated one from the Alexandria database"}, "ground_state": {"method": "r²SCAN", "program": "dft", "energy_above_hull_meV_per_atom": 88, "magnetic_order": "ferromagnetic"}, "notes_on_the_results": {"notes": ["With 2% less and more volume (steps of 0.02 in ln V), and the shape and atoms relaxed, in the same magnetic order, the pressure changes by +4.15 and −3.76 GPa, which is a bulk modulus of 198 GPa. Each 1% of volume changes a by 0.32%, b by 0.31% and c by 0.37%.", "The integral of the spin density's size, which is 1.92 μB per atom, changes by −0.76% when squeezed and by +0.80% when stretched, so d ln m/d ln V is 0.39. The net moment changes by −0.075 and +0.085 μB per formula unit.", "Its elastic constants didn't settle whether the structure is mechanically stable, and these results are for it with its symmetry kept.", "The remaining notes are on the crystal's structure and ground state.", "Another structure of this formula, one from Alexandria in space group I4/mmm, lies 58 meV per atom below the crystal."]}, "run_times": {"this_property": ["r²SCAN relaxation in a fixed cell, 8 runs (9 atoms, 1,029 k-points, spin-polarised): from 30 s (3 steps) to 75 s (4 steps) on 16 vCPUs (Intel Xeon), summing to 6.1 min."]}}